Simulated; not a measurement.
{"formula": "Ce", "space_group": "Cmcm", "property": "Bader charges", "method": {"name": "r²SCAN, with Bader's analysis of the density", "program": "our DFT code", "known_error": "In our tests on over 100 crystals, our DFT code's and VASP's mean charges of an element differed by 0.01 e in the median, and by about 0.3 e at most, in perchlorates, where our DFT code's match a calculation with all the electrons."}, "notes": ["A Bader charge is not an oxidation state: in a salt it's usually smaller, and in an alloy it also counts how the atoms share the space.", "Our own script averages the atoms' charges, and gives any maximum of the density on a bond between two like atoms of a non-metal or metalloid to those atoms.", "Electrons between the atoms, as in an electride, count as an atom's unless the density has a maximum there.", "The remaining notes are on the crystal's structure and ground state.", "r²SCAN leaves the 4f electron of trivalent Ce at the Fermi level, which can make an insulator a metal. A partly filled 4f shell has several states in r²SCAN, and a calculation can end in one that is up to 0.1 eV per atom above the lowest."], "caution": "The crystal's structure or ground state is in some doubt; see the notes after the results.", "structure": {"cell": {"a": 3.149, "b": 6.187, "c": 5.207}, "sites": [["Ce", "4c", 0, 0.0963, 0.25]], "relaxed_in": "r²SCAN", "starting_structure": "a calculated one from the Materials Project"}, "values": {"mean_charges_e": {"Ce": 0.0}, "mean_basin_volumes_Å3": {"Ce": 25.4}}, "ground_state": {"method": "r²SCAN", "program": "our DFT code", "energy_above_hull_meV_per_atom": 26, "magnetic_order": "ferromagnetic", "kind_of_order_is_decided_in_this_method": false}, "notes_on_the_results": {"notes": ["The remaining notes are on the crystal's structure and ground state.", "Another structure of this formula, a measured one (COD 9010987) in space group Fm-3m, lies 25 meV per atom below the crystal.", "The magnetic order is undecided, since no order with opposed spins was tried. DFT often gives a metal weak moments that the real one lacks, so this one's may not be real."]}, "run_times": {"this_property": ["Our DFT code, r²SCAN single point with Bader charges (2 atoms, 4,860 k-points, spin-polarised): 2.7 min on 4 vCPUs (AMD EPYC)."]}}